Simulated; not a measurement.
{"fragment": "AlH(iPr-amd)", "formula": "AlC8H18N2", "abbreviations": {"iPr-amd": "N,N'-diisopropylacetamidinate, C8H17N2"}, "face": "CoAl(110)", "about": "Part of a network of reactions for the thermal atomic layer deposition of CoAl on itself. The slab was cut from the crystal at rev-vdW-DF2's lattice (a = 2.839 Å), and is 6.2 Å thick, with its lowest 50% of atoms held and Al and Co outermost. It's the face that NiAl and RhAl have lowest in rev-vdW-DF2, and its surface energy is 5% above that of CoAl's own lowest, (210), at the middle of the film's range of chemical potentials. In rev-vdW-DF2's tests of this slab with Cl, CO and an adatom, a finer k-mesh than the energies' moved an energy of adsorption by up to 0.02 eV (0.8%), a wider cell (where the site was the same) by 0.006 eV (0.3%), and more held layers by 0.04 eV (1.9%), where the percentages are of those energies' mean size. The clean slab has no moment in rev-vdW-DF2, but r²SCAN+rVV10 has a magnetic state that is 41 meV an atom lower, which isn't used.", "method": "Plane-wave PAW DFT. rev-vdW-DF2 made the structures and vibrations, from starts that learned potentials proposed, and r²SCAN+rVV10, optB88-vdW and RPBE are single points on those structures. optB88-vdW is close kin to rev-vdW-DF2, so their agreement shows little, and RPBE has no dispersion, so it binds large fragments too weakly. A star marks what is adsorbed. Each fragment is alone in its cell on a clean face, where a film that grows is crowded and rough. Energies are electronic, with no zero-point energy unless they say so. The slab is Al56Co56, with its lowest 56 atoms held, in a cell of 1.60 nm² by 25 Å, with a dipole correction. Its k-mesh is 2×2 shifted for structures and 2×2 shifted for energies, which are extrapolated from a Gaussian smearing of 0.2 eV. Each energy had a search for lower electronic states. rev-vdW-DF2's also tested for a magnet, and the other methods have spin only where it found one. Free molecules and solids were relaxed in rev-vdW-DF2 too, in cells and meshes of their own, and each method has one cutoff for them and the slab. Atoms count as bonded within 1.22 times the sum of their covalent radii plus 0.1 Å, and hollows of different stacking aren't told apart. Wavenumbers are with the slab held still, so by the reduced mass the stretch of a bond to one of its atoms is too low, by up to about half where that atom is much the lighter.", "search": "The learned potential PET-MAD relaxed 112 starts, which were made by docking it at random sites. It then tried 96 changes to the lowest. Another learned potential relaxed 144 more starts. DFT relaxed 4 of the proposed structures.", "known_errors": ["Against 9 binding energies of H, O and small molecules on Ru, Rh and Ir, derived from measurements, the mean absolute error was 0.33 eV (29% of the mean size) in rev-vdW-DF2, 0.49 (43%) in r²SCAN+rVV10, 0.33 (29%) in optB88-vdW and 0.29 (25%) in RPBE. In rev-vdW-DF2, all of them were too strong. RPBE's error is mostly that of NH₃ and two alkanes, which it binds too weakly or not at all. In rev-vdW-DF2, 7 differences between them of over 0.2 eV (0.61 on average) were 25% off, and 100% had the right sign. So rev-vdW-DF2 missed our pass mark (0.2 eV and 25%, with differences under 50% off and 85% right in sign). Trends between faces are barely tested. No measured case had a halogen, a precursor or a large ligand, or was on Mo or a compound.", "In all 26 whole reactions that were checked against tabulated enthalpies (of metal halides, carbonyls and RuO₄), all four methods put the way from the gaseous precursor to the film too far uphill, by a mean 1.6 to 1.9 eV a molecule (47% to 57% of the mean size). Their spread doesn't show this error, and how it's shared among the steps is unknown.", "A random 75 early fragments were searched again, about three times as hard and from another seed. In rev-vdW-DF2 that found a state over 0.1 eV lower (3% of a mean formation energy) in 6 of them, by at most 0.8 eV. The larger ones among them had had about 50 to 65 starts on PET-MAD, where later ones have 112."], "first_starts_that_became_something_else_on_PET-MAD": {"Al(iPr-amd)* + H*": 35, "Al* + iPr-amd* + H*": 1}, "formation_energy_eV": {"reaction": "Al(solid) + 8 CH4(g) + 2 NH3(g) → AlH(iPr-amd)* + 10 H2(g)", "rev-vdW-DF2": 2.96, "r²SCAN+rVV10": 3.53, "optB88-vdW": 2.71, "RPBE": 5.94, "range": "3.23 eV, 85% of their mean size (0.82 eV without RPBE)", "signs": "agree"}, "in_rev-vdW-DF2": {"bonded": "Al to 2 Al and 2 Co; H to 1 Co", "bonds_to_the_slab_Å": {"Al1–Co(s)": [2.38, 2.44], "Al1–Al(s)": [2.85, 2.85], "H29–Co(s)": [1.54]}, "own_bonds_Å": {"Al1–C6": 2.37, "C2–C6": 1.5, "Al1–N7": 1.94, "C6–N7": 1.34, "N7–C8": 1.46, "C8–C10": 1.53, "C8–C14": 1.53, "Al1–N18": 1.96, "C6–N18": 1.34, "N18–C19": 1.46, "C19–C21": 1.53, "C19–C25": 1.53, "Al1–H29": 1.95}, "bader_charge_e": 0.68, "bader_charges_e": {"Al1": 2.0, "C2": 0.02, "C6": 0.98, "N7": -1.36, "C8": 0.39, "C10": 0.01, "C14": 0.01, "N18": -1.36, "C19": 0.39, "C21": 0.01, "C25": 0.01}, "work_function_eV": {"clean": 5.01, "with_it": 3.86}, "d_band_centre_of_the_bonded_atoms_when_clean_eV": -0.72, "largest_move_of_a_slab_atom_Å": 0.15, "wavenumbers_cm-1": "27 39 43 57 60 65 97 99 105 121 125 189 212 235 238 240 261 268 272 291 300 389 419 432 435 440 500 549 563 604 710 807 821 873 892 894 910 918 919 1006 1010 1059 1104 1111 1127 1151 1160 1230 1285 1294 1326 1342 1342 1342 1353 1361 1362 1412 1418 1419 1423 1423 1430 1434 1434 1440 1441 1460 1488 1730 2894 2895 2896 2898 2927 2929 2964 2972 2973 2980 2981 3004 3006 3008 3009 3016 3066", "structure_Å": "Al1 0.00 0.00 1.87; C2 0.02 0.10 5.74; H3 -1.01 0.05 6.12; H4 0.60 -0.71 6.19; H5 0.45 1.06 6.08; C6 0.03 0.04 4.24; N7 -0.63 0.92 3.47; C8 -1.40 2.05 3.99; H9 -1.39 2.00 5.09; C10 -0.77 3.38 3.57; H11 -1.32 4.22 4.00; H12 -0.80 3.49 2.47; H13 0.28 3.44 3.89; C14 -2.86 1.96 3.54; H15 -3.45 2.77 3.98; H16 -2.94 2.05 2.44; H17 -3.31 1.00 3.83; N18 0.66 -0.87 3.49; C19 1.49 -1.96 4.00; H20 1.47 -1.94 5.10; C21 2.94 -1.79 3.56; H22 3.03 -1.86 2.46; H23 3.34 -0.81 3.87; H24 3.58 -2.58 3.99; C25 0.93 -3.32 3.56; H26 1.53 -4.14 3.99; H27 -0.12 -3.44 3.87; H28 0.97 -3.42 2.46; H29 1.55 1.10 1.45; Al(s) -1.12 1.71 -0.11; Al(s) 1.25 -1.64 -0.10; Co(s) 1.24 0.87 -0.04; Co(s) -1.06 -0.76 -0.13"}, "run_times": ["a search for a fragment's poses with the learned potential PET-MAD (141 atoms): 1,623 s on 16 vCPUs (AMD EPYC).", "relaxations with a learned potential, and not DFT (141 atoms): 45 s on one shared H100.", "rev-vdW-DF2 relaxation of a slab, 5 runs (112 to 141 atoms): 90 to 1,432 s each on 16 vCPUs (AMD EPYC, Intel Xeon).", "rev-vdW-DF2 single point on a slab, with a search for lower electronic states, 3 runs (112 to 141 atoms): 39 to 2,484 s each on 16 vCPUs (AMD EPYC, Intel Xeon).", "r²SCAN+rVV10 single point on a slab, with a search for lower electronic states, 2 runs (112 to 141 atoms): 229 to 482 s each on 16 vCPUs (AMD EPYC, Intel Xeon).", "optB88-vdW single point on a slab, with a search for lower electronic states, 2 runs (112 to 141 atoms): 59 to 111 s each on 16 vCPUs (AMD EPYC, Intel Xeon).", "RPBE single point on a slab, with a search for lower electronic states, 2 runs (112 to 141 atoms): 32 to 37 s each on 16 vCPUs (AMD EPYC).", "rev-vdW-DF2 force constants of an adsorbate by finite differences in the DFT code, 5 runs (141 atoms): 911 to 1,523 s each on 16 vCPUs (AMD EPYC, Intel Xeon)."]}